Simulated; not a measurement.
{"formula": "La3Fe3Ga", "space_group": "Cmcm", "property": "orbital make-up of the electronic states", "method": {"name": "r²SCAN, with Löwdin's projections of the states", "program": "our DFT code", "known_error": "In our tests on 61 crystals, our DFT code and VASP agreed within 0.05 eV on a centre and 1 point on a share nine times in ten, but another choice of orbitals often changes a share by 10 to 60% of itself, and typically moves a centre by 0.1 eV, or by 0.3 for an early metal's d and 0.7 for a metal's p."}, "notes": ["Our DFT code projects the states on free atoms' orbitals, made orthogonal by Löwdin's method, and our own script averages over energy, so counts and shares are approximate.", "A shell's centre is the mean energy of the middle 80% of its filled states, over all its element's atoms, and its marks are the means around their 10% and 90% points. Its count includes its share of the bonds, so a formally empty shell has one too.", "Energies are from the Fermi level, and states are counted down to −12 eV, or −17 for La 5d, Ga 4s and Ga 4p. A shell may have gaps between its marks, so its centre is a mean and needn't be a level. Weight in a distant band can pull a mark far out, and the centre too.", "Densities of states are of both spins, and are converged to about 5%, except beside narrow peaks and in dips. Those at the Fermi level are averaged over about 0.1 eV, so beside a steep edge they take in its tail.", "The rest of the states lies in shells that aren't named, such as most elements' outer s, or in no orbital, as between the atoms. Most metals' empty p shells aren't projected on, so their neighbours' counts and shares take in part of that weight.", "The d shell of La is wide enough to take in part of the neighbours' states, so its weight in the filled states and at the Fermi level can be too high.", "The f shell of La is empty in the free atom, so its count is mixed in from other states, and its weight in the filled states and at the Fermi level depends much on the projection.", "The remaining notes are on the crystal's structure and ground state.", "r²SCAN puts the magnetic metals Cr, Fe and Co too low in energy beside many of their compounds, so one that has been made can seem unstable, most of all where that element is among its competing phases.", "r²SCAN can give a metal moments that are too large, or that the real one lacks, and can choose the wrong order."], "caution": "The crystal's structure or ground state is in some doubt; see the notes after the results.", "structure": {"cell": {"a": 4.396, "b": 10.895, "c": 13.449}, "sites": [["La", "4c", 0, -0.0183, 0.25], ["La", "8f", 0, 0.2672, 0.1068], ["Fe", "4c", 0, 0.6656, 0.25], ["Fe", "8f", 0, 0.4369, 0.5855], ["Ga", "4a", 0, 0, 0]], "relaxed_in": "r²SCAN", "starting_structure": "a guess, made by putting other elements into a known structure and scaling its cell"}, "values": {"filled_shells": {"La 5d": {"electrons_per_atom": 2.4, "centre_eV": -1.72, "lower_mark_eV": -4.2, "upper_mark_eV": -0.4}, "La 4f": {"electrons_per_atom": 0.2, "centre_eV": -1.2, "lower_mark_eV": -3.2, "upper_mark_eV": -0.2}, "Fe 3d": {"electrons_per_atom": 6.7, "centre_eV": -2.47, "lower_mark_eV": -3.7, "upper_mark_eV": -0.7}, "Ga 4s": {"electrons_per_atom": 1.3, "centre_eV": -6.56, "lower_mark_eV": -7.3, "upper_mark_eV": -3.0}, "Ga 4p": {"electrons_per_atom": 2.5, "centre_eV": -2.06, "lower_mark_eV": -4.2, "upper_mark_eV": -0.6}}, "states_at_the_fermi_level_per_eV_per_atom": 0.68, "mean_states_per_eV_per_atom_in_ranges_from_the_fermi_level": {"−1.5 to 0 eV": 1.13, "−0.3 to 0 eV": 0.76, "0 to 0.3 eV": 0.86, "0 to 1.5 eV": 1.21}, "shares_at_the_fermi_level_percent": {"Fe 3d": 43, "La 5d": 33, "Ga 4p": 6, "La 4f": 4, "the rest": 12}, "states_at_the_fermi_level_per_eV_per_atom_of_its_element": {"La 5d": 0.53, "La 4f": 0.071, "Fe 3d": 0.69, "Ga 4s": 0.017, "Ga 4p": 0.31}}, "ground_state": {"method": "r²SCAN", "program": "our DFT code", "energy_above_hull_meV_per_atom": 218, "magnetic_order": "antiferromagnetic"}, "notes_on_the_results": {"notes": ["Within 1.5 eV of the Fermi level the density of states, per eV and atom and averaged over about 0.1 eV, is highest (1.65) at the upper end of that range. Within 1.5 eV of the Fermi level it is lowest (0.66) at −0.05 eV.", "The remaining notes are on the crystal's structure and ground state.", "In its magnetic order, a distortion strains the crystal by up to 0.4% and shifts atoms by up to 0.02 Å, which is averaged out in the structure that is given."]}, "run_times": {"this_property": ["Our DFT code, r²SCAN single point with density of states (28 atoms, 105 k-points, 480-point k-mesh for the density of states, spin-polarised): 11 min on 16 vCPUs (AMD EPYC)."]}}